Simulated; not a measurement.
{"formula": "Sc6Zr2Ti", "space_group": "P4_2/mnm", "property": "a calculation that gave no result", "of": {"calculation": "the spins' linear response", "settings": {"transition": "Néel", "functional": "r2SCAN"}}, "method": {"name": "the spins' linear response, for the crystal as relaxed in r²SCAN", "program": "dft"}, "notes": ["The remaining notes are on the crystal's structure and ground state.", "r²SCAN can give a metal moments that are too large, or that the real one lacks, and can choose the wrong order."], "structure": {"cell": {"a": 9.7, "c": 4.524}, "sites": [["Sc", "4f", 0.3393, 0.3393, 0], ["Sc", "8i", -0.002, 0.6764, 0], ["Zr", "4g", 0.3411, 0.6589, 0], ["Ti", "2a", 0, 0, 0]], "relaxed_in": "r²SCAN", "starting_structure": "a calculated one from the Alexandria database"}, "ground_state": {"method": "r²SCAN", "program": "dft", "energy_above_hull_meV_per_atom": 88, "magnetic_order": "antiferromagnetic"}, "notes_on_the_results": {"notes": ["The calculation in r²SCAN gave no ordering temperature. The response couldn't be completed, as happens where a moment dies on the finer mesh or the state is unstable, so there are no values."]}, "run_times": {"this_calculation": ["r²SCAN single point (18 atoms, 32 k-points, spin-polarised, light settings): 23 s on 4 vCPUs (AMD EPYC).", "r²SCAN single point with exchange couplings, stopped by an error (18 atoms, 275 k-points, spin-polarised): 7.3 min on 16 vCPUs (Intel Xeon).", "Together these used 2.0 vCPU-hours."]}}